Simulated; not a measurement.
{"formula": "K3LuV2O8", "space_group": "P-3m1", "property": "dielectric response", "method": {"name": "r²SCAN perturbation theory, at 0 K", "program": "dft", "known_error": "In our tests against measurements, in r²SCAN, electronic permittivities under 5, in transition metals' compounds, were typically 10% off (4 crystals), and static ones under 20 were 4% off (85, mostly measured at room temperature)."}, "notes": ["The indices and the reflectance, at normal incidence, hold well below the gap and above the vibrations, and the polarisability is by Clausius and Mossotti's relation. A single permittivity is a mean over directions, and the single index and the reflectance follow from the mean electronic permittivity. The principal indices are listed lowest first, and the birefringence is their spread.", "Tensors have x along a and y in the plane of a and b, and a Born tensor is that of the atom at its site's listed position, with a row for each direction of the field. An element's sites are numbered in the structure's order.", "The listed frequencies are harmonic, at Γ and transverse, with each degenerate set given once. Stability away from Γ wasn't calculated.", "The remaining notes are on the crystal's structure and ground state.", "In a chromate or an alkali metal's vanadate, the gap in r²SCAN can be too wide, as four were by 15 to 23% in our tests."], "values": {"static_permittivity": 13.6, "electronic_permittivity": 3.23, "ionic_permittivity": 10.4, "refractive_index": 1.8, "principal_refractive_indices": [1.785, 1.802, 1.802], "birefringence": 0.017, "reflectance_below_the_gap": 0.081, "electronic_polarisability_Å3_per_formula_unit": 22.7, "static_permittivity_tensor": [[16.6, 0, 0], [0, 16.6, 0], [0, 0, 7.55]], "electronic_permittivity_tensor": [[3.25, 0, 0], [0, 3.25, 0], [0, 0, 3.19]], "born_charges_e": [{"site": "K1", "mean": 1.24, "tensor": [[1.25, 0, 0], [0, 1.25, 0], [0, 0, 1.21]]}, {"site": "K2", "mean": 1.19, "tensor": [[1.12, 0, 0], [0, 1.12, 0], [0, 0, 1.31]]}, {"site": "Lu", "mean": 4.82, "tensor": [[5.1, 0, 0], [0, 5.1, 0], [0, 0, 4.25]]}, {"site": "V", "mean": 3.61, "tensor": [[3.6, 0, 0], [0, 3.6, 0], [0, 0, 3.63]]}, {"site": "O1", "mean": -1.54, "tensor": [[-0.7, 0, 0], [0, -0.7, 0], [0, 0, -3.21]]}, {"site": "O2", "mean": -2.09, "tensor": [[-3.04, 1.11, -1.13], [1.11, -1.75, 0.65], [-0.92, 0.53, -1.49]]}], "infrared_active_frequencies_cm-1": [35, 106, 119, 137, 148, 171, 221, 311, 370, 382, 763, 841, 950], "permittivity_that_each_adds": [4.6, 0.14, 0.45, 0.93, 0.11, 2.31, 0.59, 0.15, 0.05, 0.0, 0.81, 0.17, 0.08], "other_optical_frequencies_cm-1": [42, 92, 129, 131, 136, 167, 220, 340, 380, 391, 770, 906, 967], "highest_polar_longitudinal_frequency_cm-1": 1011}, "structure": {"cell": {"a": 5.866, "c": 7.486}, "sites": [["K", "1a", 0, 0, 0], ["K", "2d", "1/3", "2/3", 0.3179], ["Lu", "1b", 0, 0, 0.5], ["V", "2d", "1/3", "2/3", 0.7573], ["O", "2d", "1/3", "2/3", 0.9769], ["O", "6i", 0.1736, 0.8264, 0.6752]], "relaxed_in": "r²SCAN", "starting_structure": "a measured one from the Crystallography Open Database"}, "ground_state": {"method": "r²SCAN", "program": "dft", "energy_above_hull_meV_per_atom": 0, "magnetic_order": "none"}, "notes_on_the_results": {"notes": ["Of the 10.4 that the ions add to the mean permittivity, 4.60 comes from the vibration at 35 cm⁻¹ (kinetic energy 76% K and 20% O), 2.31 from that at 171 cm⁻¹ (57% Lu, 32% O and 10% V) and 0.93 from that at 137 cm⁻¹ (83% K). The polar vibrations' mean frequency, weighted by what each adds and taken over inverse squares, is 51 cm⁻¹.", "The lowest optical vibration's kinetic energy is 76% K and 20% O, and the highest one's 70% O and 30% V.", "The structure's symmetry forbids piezoelectricity."]}, "run_times": {"this_property": ["r²SCAN DFPT Γ-point phonons, permittivity and Born charges with their ground state (14 atoms, 48 k-points, further k-points of its own for the field's response): 27 s on 16 vCPUs (Intel Xeon)."]}}